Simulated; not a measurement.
{"step": "CH3CH2OH* → CH3CH2O* + H*", "covered_by": "CH2CHCH2*, 3 in the cell, or 2.7 a nm²", "face": "Mo(110)", "about": "Part of a network of reactions for the thermal atomic layer deposition of Mo on itself. The slab was cut from the crystal at rev-vdW-DF2's lattice (a = 3.149 Å), and is 6.7 Å thick, with its lowest 50% of atoms held. In rev-vdW-DF2's tests of this slab with Cl, CO and an adatom, a finer k-mesh than the energies' moved an energy of adsorption by up to 0.03 eV (1.5%), a wider cell (where the site was the same) by 0.02 eV (0.8%), and more held layers by 0.02 eV (0.9%), where the percentages are of those energies' mean size. ", "method": "Plane-wave PAW DFT in our DFT code. rev-vdW-DF2 made the structures and vibrations, from starts that learned potentials proposed, and r²SCAN+rVV10, optB88-vdW and RPBE are single points on those structures. optB88-vdW is close kin to rev-vdW-DF2, so their agreement shows little. RPBE has no dispersion, so it binds large fragments too weakly, to the slab and to each other. A star marks what is adsorbed. Energies are electronic, with no zero-point energy unless they say so. PET-MAD ran with D3 dispersion. The slab is Mo64, with its lowest 32 atoms held, in a cell of 1.12 nm² by 25 Å, with a dipole correction. Its k-mesh is 2×2 shifted for structures and 3×3 for energies, which are extrapolated from a Gaussian smearing of 0.2 eV. Each energy had a search for lower electronic states. rev-vdW-DF2's also tested for a magnet, and the other methods have spin only where it found one. In a bond or a structure the slab's atoms are marked (s) and the layer's (l), and z is from the slab's highest atom under the layer alone. Atoms count as bonded within 1.22 times the sum of their covalent radii plus 0.1 Å, and hollows of different stacking aren't told apart. Wavenumbers are with the slab held still, so by the reduced mass the stretch of a bond to one of its atoms is too low, by up to about half where that atom is much the lighter. The layer is held still too, so the stretch of a heavy atom's bond to one of its light atoms can be several times too low. The layer's copies are spectators, and whatever the equation names is added to them. Every structure has that same count, which stay whole on the slab but are arranged anew, and its energy is taken against the layer alone, as its own search arranged it, which needn't be the lowest way. What is added can squeeze the spectators into the rest of a small cell, which can cost more than on a wide face at this coverage. Only a metal atom that is added, bare or in a complex, may bond to spectators, and not if one of its ligands is their like. Any other bond to one counts as another species, and so as another step. Whether such a layer would form, or last at a process's temperature, isn't tested here. Each reactant and product is at its lowest found, in a cell of its own with the whole layer.", "the_layer_alone_in_rev-vdW-DF2": {"copies_by_their_bonds": {"C to 1 Mo; C to 2 Mo; C to 3 Mo; H to 1 Mo (×2)": 2, "C to 1 Mo; C to 3 Mo (×2); H to 1 Mo (×2)": 1}}, "search": "The learned potential PET-MAD began 18 scans and 40 guesses with the bonds half made, tried tops in 64 further arrangements of the spectators, and refined the lowest. DFT tried 3 of its lowest paths, and a lower one may exist. Moves between sites, of the spectators too, are taken to be faster than the step.", "known_errors": ["Against 15 barriers of small molecules on Ru, Rh, Ir and NiAl, derived from measurements (three are those of functionals that match molecular beams, one of them RPBE), the mean absolute error was 0.41 eV (46% of the mean size) in rev-vdW-DF2, 0.50 (55%) in r²SCAN+rVV10, 0.35 (39%) in optB88-vdW and 0.16 (18%) in RPBE. On average rev-vdW-DF2 put the 7 from the gas 0.56 eV (77%) too low, the 5 splittings on the surface 0.29 eV (31%) too low and the 3 recombinations 0.28 eV (22%) too high. In rev-vdW-DF2, 29 differences between them of over 0.2 eV (0.87 on average) were 58% off, and 86% had the right sign. So rev-vdW-DF2 missed our pass mark (0.2 eV and 25%, with differences under 50% off and 85% right in sign). RPBE met it. Trends between faces are barely tested. No measured case had a halogen, a precursor or a large ligand, or was on Mo or a silicide.", "That check is of clean faces. Among spectators only two values were checked, water's binding among O on Ru and CO's barrier to burning among O on Rh (with 0.44 of a layer, against the measured 0.5), and the mean absolute error was 0.18 eV (20% of the mean size) in rev-vdW-DF2, 0.33 (37%) in r²SCAN+rVV10, 0.18 (21%) in optB88-vdW and 0.27 (30%) in RPBE. These are too few for a pass.", "A lower arrangement may exist. A fragment that is no step's reactant has seldom had such a start.", "Of 161 random states and tops on covered faces, a search twice as long from another seed found one lower by over 0.1 eV for 29 (18%), by 1.12 eV at most, and only a higher one for 25. It found one for 1 of the 2 that had none.", "In 14 random cases with no spin in the narrower cells, VASP's r²SCAN+rVV10 gave the saddles' heights over their two ends within 0.008 eV of this program's on average (1.0% of their mean size), and 0.04 eV at worst."], "outcome": "The top is a saddle that was converged on DFT's forces, with a negative curvature along its mode. DFT relaxations from its two sides gave the structures before and after it. Those could stop at 0.05 eV/Å, so either may be a shelf and no true minimum.", "top_above_the_reactants_eV": {"covered": {"rev-vdW-DF2": 0.21, "r²SCAN+rVV10": 0.23, "optB88-vdW": 0.25, "RPBE": 0.32, "range": "0.11 eV, 44% of their mean size (0.04 eV without RPBE)"}, "clean": {"rev-vdW-DF2": 0.24, "r²SCAN+rVV10": 0.26, "optB88-vdW": 0.26, "RPBE": 0.29}}, "top_above_the_free_molecule_eV": {"covered": {"rev-vdW-DF2": -0.46, "r²SCAN+rVV10": -0.56, "optB88-vdW": -0.51, "RPBE": 0.53, "range": "1.09 eV, 212% of their mean size (0.10 eV without RPBE)", "signs": "differ, but only by RPBE's"}, "clean": {"rev-vdW-DF2": -0.69, "r²SCAN+rVV10": -0.82, "optB88-vdW": -0.7, "RPBE": 0.15}}, "top_above_the_products_eV": {"covered": {"rev-vdW-DF2": 1.81, "r²SCAN+rVV10": 1.97, "optB88-vdW": 1.85, "RPBE": 1.64, "range": "0.33 eV, 18% of their mean size (0.16 eV without RPBE)"}, "clean": {"rev-vdW-DF2": 1.84, "r²SCAN+rVV10": 1.98, "optB88-vdW": 1.89, "RPBE": 1.69}}, "reaction_energy_eV": {"covered": {"rev-vdW-DF2": -1.6, "r²SCAN+rVV10": -1.74, "optB88-vdW": -1.6, "RPBE": -1.32, "range": "0.42 eV, 27% of their mean size (0.14 eV without RPBE)", "signs": "agree"}, "clean": {"rev-vdW-DF2": -1.61, "r²SCAN+rVV10": -1.72, "optB88-vdW": -1.63, "RPBE": -1.41}}, "rise_of_the_top_from_the_clean_face_eV": {"rev-vdW-DF2": 0.23, "r²SCAN+rVV10": 0.26, "optB88-vdW": 0.19, "RPBE": 0.38, "range": "0.19 eV, 72% of their mean size (0.07 eV without RPBE)", "signs": "agree"}, "rates": {"about": "By transition-state theory, at kT/h over the highest in free energy of the top and the two sides, with no tunnelling, diffusion or count of equivalent paths. Where two fragments meet, a constant is per site, and is to be multiplied by both coverages. The adsorbate's atoms vibrate harmonically on a rigid slab, with imaginary modes and those under 50 cm⁻¹ raised to that, which understates the entropy of what is loosely bound. They leave out the layer's own vibrations and the entropy of its arrangements.", "°C": [200, 300, 400], "forward": {"rev-vdW-DF2_zero_point_change_to_the_top_eV": -0.17, "rev-vdW-DF2_prefactor_over_the_top_at_300_°C_per_s": "6.1e+12", "log10_rate_constant_per_s": {"rev-vdW-DF2": [12.3, 12.4, 12.5], "r²SCAN+rVV10": [12.1, 12.3, 12.4], "optB88-vdW": [11.9, 12.1, 12.2], "RPBE": [11.2, 11.5, 11.8], "range": [1.1, 0.9, 0.7], "range_without_RPBE": [0.4, 0.3, 0.3]}}, "backward": {"rev-vdW-DF2_zero_point_change_to_the_top_eV": -0.06, "rev-vdW-DF2_prefactor_over_the_top_at_300_°C_per_s": "4.1e+13", "log10_rate_constant_per_s": {"rev-vdW-DF2": [-5.1, -1.8, 0.6], "r²SCAN+rVV10": [-6.8, -3.2, -0.6], "optB88-vdW": [-5.6, -2.1, 0.3], "RPBE": [-3.3, -0.3, 1.9], "range": [3.5, 2.9, 2.5], "range_without_RPBE": [1.7, 1.4, 1.2]}}, "from_the_gas": {"about": "Of an ideal gas that is trapped at every collision, and then either leaves or takes this step, on 15 sites a nm². It assumes a free way to where the path begins, which may be a ready hole in the layer, so the real chance may be orders of magnitude lower.", "collisions_per_site_and_s_at_10_Pa": [12000.0, 11000.0, 10000.0], "log10_chance_per_collision_if_the_way_in_is_free": {"rev-vdW-DF2": [0.0, 0.0, -0.1], "r²SCAN+rVV10": [0.0, 0.0, 0.0], "optB88-vdW": [0.0, 0.0, -0.1], "RPBE": [-8.5, -7.7, -7.0], "range": [8.5, 7.7, 7.0], "range_without_RPBE": [0.0, 0.0, 0.1]}}}, "in_rev-vdW-DF2": {"apart": {"CH3CH2OH*": "O to 1 Mo", "CH3CH2O*": "O to 3 Mo", "H*": "H to 3 Mo"}, "along_the_path": {"before": {"eV_against_the_top_on_the_structures_mesh": -0.07, "parting_O8–H9_Å": 1.01, "bonded": "O to 2 Mo"}, "top": {"eV_against_the_top_on_the_structures_mesh": 0.0, "parting_O8–H9_Å": 1.17, "bonded": "O to 2 Mo"}, "after": {"eV_against_the_top_on_the_structures_mesh": -1.64, "parting_O8–H9_Å": 2.6, "bonded": "O to 3 Mo; H to 3 Mo"}}, "at_the_top": {"bonds_to_the_slab_Å": {"O8–Mo(s)": [2.29, 2.41]}, "own_bonds_Å": {"C1–H2": 1.1, "C1–H3": 1.1, "C1–H4": 1.1, "C1–C5": 1.51, "C5–H6": 1.1, "C5–H7": 1.1, "C5–O8": 1.45, "O8–H9": 1.17}, "bader_charge_e": -0.37, "bader_charges_e": {"C1": 0.03, "H2": 0.01, "H3": 0.01, "H4": 0.0, "C5": 0.45, "H6": 0.01, "H7": 0.01, "O8": -1.1, "H9": 0.23}, "work_function_eV": {"the_layer_alone": 3.64, "with_it": 3.26}, "wavenumbers_cm-1": "910i 40 94 124 142 188 249 305 434 717 789 836 988 1076 1109 1250 1322 1346 1354 1426 1433 1449 2916 2935 2957 3003 3021", "to_the_nearest_spectators_Å": ["H6–H(l) 2.08", "H4–H(l) 2.29", "C5–H(l) 2.60"], "structure_Å": "C1 0.00 0.00 3.85; H2 0.34 0.17 4.89; H3 0.77 -0.59 3.33; H4 -0.93 -0.58 3.88; C5 -0.21 1.33 3.15; H6 0.71 1.93 3.17; H7 -1.02 1.91 3.63; O8 -0.59 1.13 1.77; H9 -1.68 1.38 1.46; Mo(s) 0.25 0.04 -0.07; Mo(s) -0.75 2.64 -0.10; H(l) 2.40 2.39 2.04; H(l) -1.04 -2.62 2.85; H(l) -0.29 3.80 2.37"}}, "notes": ["In RPBE the reactant lies above the free molecule at this structure, so barriers and rates from that state mean little there."], "doubts": ["The barrier to getting through the layer from the gas has no estimate here, and may be what limits this step."], "run_times": ["a search for a fragment's layers with the learned potential PET-MAD (128 atoms): 2,305 s on 16 vCPUs (AMD EPYC).", "anneals by molecular dynamics, and relaxations with a learned potential, and not DFT (88 atoms): 115 s on one shared H100.", "relaxations with a learned potential, and not DFT (88 atoms): 1 s on one shared H100.", "rev-vdW-DF2 relaxation of a slab in our DFT code, 4 runs (88 atoms): 65 to 91 s each on 16 vCPUs (AMD EPYC).", "rev-vdW-DF2 single point on a slab in our DFT code, with a search for lower electronic states, 3 runs (88 to 97 atoms): 36 to 320 s each on 16 vCPUs (AMD EPYC).", "a search for a fragment's poses with the learned potential PET-MAD (73 atoms): 307 s on 16 vCPUs (AMD EPYC).", "a search for a step's saddles with the learned potential PET-MAD, 2 runs (73 to 97 atoms): 911 to 1,235 s each on 16 vCPUs (AMD EPYC, Intel Xeon).", "a search for a fragment's poses among spectators with the learned potential PET-MAD (97 atoms): 497 s on 16 vCPUs (AMD EPYC).", "rev-vdW-DF2 search for a saddle and its ends in our DFT code, with the learned potential PET-MAD choosing the steps (97 atoms): 1,574 s on 16 vCPUs (Intel Xeon).", "r²SCAN+rVV10 single point on a slab in our DFT code, with a search for lower electronic states, 2 runs (88 to 97 atoms): 188 to 230 s each on 16 vCPUs (AMD EPYC).", "optB88-vdW single point on a slab in our DFT code, with a search for lower electronic states, 2 runs (88 to 97 atoms): 41 to 128 s each on 16 vCPUs (AMD EPYC, Intel Xeon).", "RPBE single point on a slab in our DFT code, with a search for lower electronic states, 2 runs (88 to 97 atoms): 42 to 104 s each on 16 vCPUs (AMD EPYC, Intel Xeon).", "rev-vdW-DF2 force constants of an adsorbate by finite differences in our DFT code, 2 runs (97 atoms): 720 to 1,726 s each on 16 vCPUs (Intel Xeon)."]}